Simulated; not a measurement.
{"reaction": "SeH(iPr) → SeH2 + propene", "what": "β-Hydride elimination from iPr in hydrido(isopropyl)selenium, in the gas", "ligands": {"iPr": "isopropyl"}, "about": "Each species is calculated as one uncharged molecule in vacuum, in its lowest form found, whatever its form in a real solid, liquid or vapour. Molecules are chosen to fill series, and some have never been made.", "series": ["β-Hydride elimination from iPr in MH(iPr), in the gas", "β-Hydride elimination from X in SeHX, in the gas"], "method": {"program": "The DFT code, in Gaussian basis sets, with all electrons and scalar relativity (X2C).", "structures": "Shapes, conformers and spins were searched with the learned potential OrbMol-v2. The lowest few of each spin were then relaxed in PBE0-D3(BJ), which also gave the harmonic vibrations. That used x2c-TZVPPall on C and H, and the energies' basis on other atoms.", "energies": "Single points on those structures, each with a search for lower electronic states, in x2c-TZVPPall (quadruple zeta from K on) with added diffuse functions, and with no counterpoise correction. Open shells are unrestricted, and so is a singlet where that lowers it. Each species has the spin that is lowest in ωB97M-V, which is the main method. ωB97M(2) is a double hybrid.", "CCSD(T)": "On restricted Hartree–Fock orbitals, in x2c-TZVPPall, plus MP2's change on going to x2c-QZVPPall with added diffuse functions. Hf to Hg instead have cc-pwCVTZ-PP and cc-pwCVQZ-PP, with core potentials. The valence is correlated, with any shells just under it, and the rest is frozen. It isn't extrapolated to a complete basis.", "thermal_terms": "An ideal gas at 1 bar, of rigid rotors with PBE0-D3(BJ)'s unscaled harmonic vibrations. The entropy of modes under about 100 cm⁻¹ is damped by Grimme's formula. Only one conformer counts, so entropies and free energies of floppy molecules are rough. All the methods share these terms, and the spin–orbit shift.", "charges_and_bond_orders": "Intrinsic charges and spin populations come from the DFT code's own form of intrinsic atomic orbitals, and bond orders are Wiberg–Mayer indices in similar orbitals.", "spin_orbit_coupling": "Only degenerate radicals' first-order lowering is counted, from their PBE0 orbitals, or for a free atom from the DFT code's built-in PBE atom."}, "check_against_measurements": "This kind of step is unchecked, as the check had no such case. On 16 measured enthalpies of reductive elimination (of H2, CH4, SiH4 or a halogen, mostly from groups 13 and 14), ωB97M-V is off by a mean of 11 kJ/mol (3.7%), and passes the marks that were set beforehand.", "check_of_the_search": "Of 139 random reactions that were searched again, with 2.5 times the effort and other random starts, 0 of 263 species and 2 of 32 saddles came out over 4 kJ/mol lower. The largest fall in a barrier was 41 kJ/mol (13%). The reaction enthalpies moved by a mean of 0.1 kJ/mol (0.04%). That leaves out 1 whose repeat hadn't ended.", "products_less_reactants": {"enthalpy_at_298_K_kJ_per_mol": {"ωB97M-V": 80.7, "PBE0-D3(BJ)": 92.6, "r²SCAN-D4": 84.5, "ωB97M(2)": 85.1, "CCSD(T)": 81.3}, "agreement": "The 5 values agree on its sign. They span 12 kJ/mol, or 15% of ωB97M-V's.", "its_parts_kJ_per_mol": {"ωB97M-V electronic energy": 97.9, "spin–orbit shift": 0.0, "PBE0-D3(BJ) zero-point energy": -21.6, "heating to 298 K": 4.5}, "PBE0-D3(BJ)_entropy_at_298_K_J_per_mol_K": 151, "ωB97M-V_Gibbs_energy_at_1_bar_kJ_per_mol": {"298 K": 36, "500 K": 5, "700 K": -25}, "D3(BJ)_dispersion's_part_of_PBE0's_value_kJ_per_mol": 9.6}, "barrier": {"path": "One step, in the reactant's spin, in which a hydrogen moves from the ligand's β carbon to the centre, through a four-membered ring. No other mechanism was searched, and one may be faster.", "search": "It's the lowest found in 16 tries with the learned potential OrbMol-v2, refined in PBE0-D3(BJ). It was followed downhill to both sides in PBE0-D3(BJ) too.", "check_against_measurements": "This reaction counts as unchecked, as the check had too few cases like it. A check on 9 measured activation energies (of β-hydride elimination from alkyls of B, Al and Ga, and of the decay of SiH4, Si2H6 and GeH4) missed its marks, as only 5 gave a saddle in PBE0. With ωB97M-V added for such saddles, 9 of the same cases give one, and ωB97M-V is off by a mean of 10 kJ/mol (6.3%), and most on Si2H6, whose saddle lies under its products. Its changes between like molecules are 83% off, and too few are clear for a verdict.", "from_the_separate_reactants_to_the_saddle_without_tunnelling": {"enthalpy_at_298_K_kJ_per_mol": {"ωB97M-V": 249.9, "PBE0-D3(BJ)": 228.3, "r²SCAN-D4": 208.5, "ωB97M(2)": 252.0, "CCSD(T)": 238.8}, "agreement": "The 5 values agree on its sign. They span 43 kJ/mol, or 17% of ωB97M-V's.", "its_parts_kJ_per_mol": {"ωB97M-V electronic energy": 268.3, "spin–orbit shift": 0.0, "PBE0-D3(BJ) zero-point energy": -19.0, "heating to 298 K": 0.6}, "PBE0-D3(BJ)_entropy_at_298_K_J_per_mol_K": 8, "ωB97M-V_Gibbs_energy_at_1_bar_kJ_per_mol": {"298 K": 248, "500 K": 246, "700 K": 245}, "D3(BJ)_dispersion's_part_of_PBE0's_value_kJ_per_mol": 1.0}, "saddle_in_PBE0-D3(BJ)": {"imaginary_wavenumber_cm⁻¹": 690, "breaking": [{"bond": "C–H", "length_Å": 1.253, "order": 0.55}, {"bond": "Se–C", "length_Å": 2.837, "order": 0.46}], "forming": [{"bond": "Se–H", "length_Å": 1.854, "order": 0.38}], "moving_hydrogen's_intrinsic_charge_e": 0.2, "centre's_intrinsic_charge_e": -0.42, "atoms_Å": "Se 0.000 0.000 0.000; H 1.108 0.951 -0.246; C -3.446 -0.512 0.542; C -2.393 -1.503 0.253; C -1.564 -2.052 1.237; H -4.397 -1.043 0.691; H -3.591 0.184 -0.282; H -3.233 0.043 1.456; H -2.299 -1.860 -0.766; H -1.114 -3.017 1.019; H -0.551 -1.316 1.183; H -1.878 -1.909 2.270"}}, "rates": {"method": "Transition-state theory for this one path, with no tunnelling or recrossing. It's capped where the step or its reverse would outrun the collisions of hard spheres 5 Å across. It's the forward rate alone, in the high-pressure limit, so a small molecule at a reactor's pressure can be far slower, and a surface far faster. The rates aren't checked against measurements, and an error of 10 kJ/mol changes one 8-fold at 300 °C. The methods share their entropies, whose error can be tenfold too, and isn't in the spread.", "200 °C": {"log10_of_the_rate_per_s": {"ωB97M-V": -14.2, "PBE0-D3(BJ)": -11.8, "r²SCAN-D4": -9.7, "ωB97M(2)": -14.5, "CCSD(T)": -13.0}, "spread_across_methods_in_powers_of_ten": 4.8, "in_ωB97M-V": {"set_by": "the saddle", "ΔH_kJ_per_mol": 250, "log10_of_the_prefactor_of_exp(−ΔH/RT)_per_s": 13.4}}, "300 °C": {"log10_of_the_rate_per_s": {"ωB97M-V": -9.3, "PBE0-D3(BJ)": -7.4, "r²SCAN-D4": -5.6, "ωB97M(2)": -9.5, "CCSD(T)": -8.3}, "spread_across_methods_in_powers_of_ten": 4.0, "in_ωB97M-V": {"set_by": "the saddle", "ΔH_kJ_per_mol": 250, "log10_of_the_prefactor_of_exp(−ΔH/RT)_per_s": 13.5}}, "400 °C": {"log10_of_the_rate_per_s": {"ωB97M-V": -5.9, "PBE0-D3(BJ)": -4.2, "r²SCAN-D4": -2.7, "ωB97M(2)": -6.1, "CCSD(T)": -5.0}, "spread_across_methods_in_powers_of_ten": 3.4, "in_ωB97M-V": {"set_by": "the saddle", "ΔH_kJ_per_mol": 250, "log10_of_the_prefactor_of_exp(−ΔH/RT)_per_s": 13.5}}}, "species": [{"species": "SeH(iPr)", "name": "hydrido(isopropyl)selenium", "formula": "C3H8Se", "spin": "singlet", "starts_relaxed": {"by the learned potential": 24, "by DFT, until clearly higher": 2}, "in_PBE0-D3(BJ)": {"bonds_to_the_centre": [{"ligand": "H", "count": 1, "distances_Å": {"Se–H": 1.466}, "bond_order": 0.98, "relaxed_force_constant_N_per_m": 344, "ligand's_intrinsic_charge_e": 0.06}, {"ligand": "iPr", "count": 1, "distances_Å": {"Se–C": 1.971}, "bond_order": 0.97, "relaxed_force_constant_N_per_m": 226, "ligand's_intrinsic_charge_e": -0.01}], "angles_degrees": {"C–Se–H": [95]}, "centre's_charge_e": {"intrinsic": -0.06, "Bader": 0.13}, "dipole_moment_D": 1.65, "highest_filled_level_eV": -6.42, "orbital_gap_eV": 6.05, "zero_point_energy_kJ_per_mol": 266.6, "entropy_at_298_K_J_per_mol_K": 332, "strongest_harmonic_infrared_bands_[cm⁻¹,km/mol]": [[1247, 36], [3034, 27], [3043, 22], [3114, 36], [3133, 34]], "atoms_Å": "Se 0.000 0.000 0.000; H -0.547 0.796 -1.103; C -2.809 0.056 0.693; C -1.691 -0.924 0.415; C -1.413 -1.835 1.594; H -3.732 -0.486 0.921; H -3.002 0.704 -0.162; H -2.565 0.689 1.549; H -1.925 -1.525 -0.465; H -0.614 -2.546 1.378; H -1.127 -1.255 2.475; H -2.313 -2.402 1.844"}}, {"species": "SeH2", "name": "selenium dihydride", "formula": "H2Se", "spin": "singlet", "starts_relaxed": {"by the learned potential": 8, "by DFT, until clearly higher": 3}, "in_PBE0-D3(BJ)": {"bonds_to_the_centre": [{"ligand": "H", "count": 2, "distances_Å": {"Se–H": 1.464}, "bond_order": 0.99, "relaxed_force_constant_N_per_m": 351, "ligand's_intrinsic_charge_e": 0.09}], "angles_degrees": {"H–Se–H": [91]}, "centre's_charge_e": {"intrinsic": -0.17, "Bader": 0.18}, "dipole_moment_D": 0.64, "highest_filled_level_eV": -7.11, "orbital_gap_eV": 6.62, "zero_point_energy_kJ_per_mol": 35.6, "entropy_at_298_K_J_per_mol_K": 219, "strongest_harmonic_infrared_bands_[cm⁻¹,km/mol]": [[1059, 2], [2441, 8], [2455, 7]], "atoms_Å": "Se 0.000 0.000 0.000; H -1.178 -0.353 -0.796; H -0.634 1.249 0.429"}}, {"species": "propene", "name": "propene", "formula": "C3H6", "smiles": "C=CC", "spin": "singlet"}], "run_times": ["search over shapes, conformers and spins, with the learned potential OrbMol-v2, 3 runs (3 to 12 atoms): 10 to 55 s each on 4 vCPUs (AMD EPYC, Intel Xeon).", "PBE0-D3(BJ) relaxations and vibrations, in the DFT code, 3 runs (3 to 12 atoms): 12 to 108 s each on 4 vCPUs (AMD EPYC).", "single points in four functionals, with PBE0's charges and bond orders, in the DFT code, 4 runs (3 to 12 atoms): 9 to 142 s each on 4 vCPUs (AMD EPYC).", "CCSD(T) in a triple-zeta basis, and MP2 in a quadruple-zeta one, in the DFT code, 2 runs (12 atoms): 35 to 36 s each on 16 vCPUs (AMD EPYC).", "CCSD(T) in a triple-zeta basis, and MP2 in a quadruple-zeta one, in the DFT code (3 atoms): 4 s on 4 vCPUs (AMD EPYC).", "CCSD(T) in a triple-zeta basis, and MP2 in a quadruple-zeta one, in the DFT code (9 atoms): 7 s on 8 vCPUs (AMD EPYC).", "search for the saddle point, with the learned potential OrbMol-v2 (12 atoms): 159 s on 4 vCPUs (Intel Xeon).", "PBE0-D3(BJ) saddle search and vibrations, in the DFT code (12 atoms): 180 s on 4 vCPUs (AMD EPYC)."]}